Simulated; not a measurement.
{"formula": "Mn2GeSe4", "space_group": "I-4", "property": "effective masses", "method": {"name": "r²SCAN+rVV10 without spin–orbit coupling or phonons, as the bare bands' conductivity masses, averaged over each edge's carriers at 300 K", "program": "The DFT code and BoltzTraP2 26.3.1", "known_error": "We have no test on magnets, whose masses depend strongly on the functional."}, "notes": ["A carrier's mass is the harmonic mean over directions.", "The distance to the next band is the least at one k-point, among the states within 0.1 eV of the edge.", "A density-of-states mass is that of one band with both spins which would hold as many carriers.", "The moments are held in their order, which a real crystal may have lost at 300 K. Another order, even of nearly the same energy, can halve or double a heavy mass.", "Coordinates of k are in the reciprocal axes of the conventional cell.", "The remaining notes are on the crystal's structure and ground state.", "Without a U, the gap in r²SCAN+rVV10 of a compound with moments on an open d shell can be several times too narrow.", "r²SCAN+rVV10 can choose the wrong magnetic order, or give one to a crystal that really has none."], "caution": "Some of these results are doubtful; see the notes after them.", "values": {"electron_mass_mₑ": 0.89, "electron_masses_by_direction_mₑ": {"in the ab plane": 0.74, "along c": 1.5}, "electron_density_of_states_mass_mₑ": 0.75, "effective_density_of_conduction_states_at_300_K_per_cm3": 1.6e+19, "conduction_bottom_at": "zone-boundary point k = (0, 0, 1)", "distance_to_the_next_conduction_band_of_its_spin_eV": 1.0, "distance_to_the_conduction_bottom_of_the_other_spin_eV": 0.03, "hole_mass_mₑ": 0.99, "hole_masses_by_direction_mₑ": {"in the ab plane": 0.74, "along c": 3.0}, "hole_density_of_states_mass_mₑ": 2.6, "effective_density_of_valence_states_at_300_K_per_cm3": 1.1e+20, "valence_top_at": "zone-boundary point k = (0.5, 0.5, 0)", "distance_to_the_next_valence_band_of_its_spin_eV": 0.0, "distance_to_the_valence_top_of_the_other_spin_eV": 0.27}, "structure": {"cell": {"a": 5.575, "c": 11.094}, "sites": [["Mn", "2a", 0, 0, 0], ["Mn", "2c", 0, 0.5, 0.25], ["Ge", "2b", 0, 0, 0.5], ["Se", "8g", 0.2168, 0.2581, 0.6309]], "relaxed_in": "r²SCAN+rVV10", "starting_structure": "a calculated one from the Open Quantum Materials Database"}, "ground_state": {"method": "r²SCAN+rVV10", "program": "dft", "energy_above_hull_meV_per_atom": 22, "magnetic_order": "ferrimagnetic"}, "notes_on_the_results": {"notes": ["HSE06 puts the valence top at Γ, so the holes' masses may differ from these.", "The remaining notes are on the crystal's structure and ground state.", "Another structure of this formula, a measured one (COD 1536321) in space group Pnma, lies 20 meV per atom below the crystal.", "Its opposed Mn moments are equal, as in an antiferromagnet, and it counts as ferrimagnetic only because no symmetry relates their sites."]}, "run_times": {"this_property": ["r²SCAN+rVV10 single point with band energies, 6 runs (7 atoms, 245 k-points, spin-polarised): from 9 s (bands at 49 k-points) to 53 s (bands at 286 k-points) on 16 vCPUs, summing to 3.2 min.", "BoltzTraP2, band interpolation and Boltzmann transport (7 atoms, 8 bands, 827 irreducible k-points): 39 s on 4 vCPUs (AMD EPYC).", "Together these used 54 vCPU-minutes."]}}